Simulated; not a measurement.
{"formula": "RhPtZn2", "space_group": "Fm-3m", "property": "electron–phonon coupling and superconductivity", "method": {"name": "Harmonic phonons and their coupling to the electrons by linear response in r²SCAN, without spin–orbit coupling, and then the isotropic Eliashberg equations, with an assumed μ* of 0.13, the conventional value (arXiv:cond-mat/9604124), which we take at the phonons' root mean square energy", "program": "dft", "known_error": "In our tests on 39 superconductors it gave 0.3 to 5.5 times the measured transition temperature, and typically 1.3 times, on 20 its λ was typically 1.5 times the value inferred from experiment, and a few metals that hardly superconduct, or don't, got transitions of up to 12 K."}, "notes": ["The mesh of phonons stands for a supercell 13 Å wide. The electrons' smearing of 0.4 eV, with which the phonons were calculated, can hide a weak charge-density wave. For the sums over the Fermi surface, the phonons and their coupling were interpolated onto a much denser mesh.", "Spin–orbit coupling is left out, which may matter with Pt.", "A transition temperature of zero means that none was found down to 0.1 K."], "caution": "Some of these results are doubtful; see the notes after them.", "structure": {"cell": {"a": 6.019}, "sites": [["Rh", "4a", 0, 0, 0], ["Pt", "4b", 0.5, 0.5, 0.5], ["Zn", "8c", 0.25, 0.25, 0.25]], "relaxed_in": "r²SCAN", "starting_structure": "a calculated one from the Open Quantum Materials Database"}, "values": {"electron_phonon_coupling_lambda": 0.1, "lambda_by_the_element_that_moves": {"Rh": 0.03, "Pt": 0.03, "Zn": 0.04}, "three_lowest_branches_share_of_lambda_percent": 49, "most_strongly_coupled_share_of_the_zone_that_gives_half_of_lambda_percent": 38, "superconducting_temperature_K": 0.0, "superconducting_temperature_at_other_mu_star_K": {"0.10": 0, "0.16": 0}, "superconducting_temperature_anisotropic_K": 0.0, "sommerfeld_coefficient_with_phonon_enhancement_mJ_per_K2_per_mol_of_formula_units": 3.1, "states_of_both_spins_at_fermi_level_per_eV_per_atom": 0.3, "plasma_energy_eV": 6.0, "root_mean_square_fermi_speed_1e6_m_per_s": 0.8, "coupling_weighted_logarithmic_mean_phonon_energy_meV": 13, "coupling_weighted_root_mean_square_phonon_energy_meV": 17, "lambda_times_mean_square_phonon_energy_meV2": 27, "phonon_energy_below_which_half_of_lambda_lies_meV": 14, "highest_phonon_energy_meV": 30}, "ground_state": {"method": "r²SCAN", "program": "dft", "energy_above_hull_meV_per_atom": 0, "magnetic_order": "none"}, "notes_on_the_results": {"notes": ["With an eighth of the points on the mesh for the Fermi surface, λ comes out 1% higher. The full mesh's density of states is within 3% of the converged one. The phonons' own mesh wasn't refined. The phonons were calculated directly at none of the wavevectors that would double the primitive cell, so an instability there could be missed."]}, "run_times": {"this_property": ["r²SCAN single point (4 atoms, 6×6×6 k-mesh): 5 s on 4 vCPUs (Intel Xeon).", "r²SCAN relaxation, 2 runs (4 atoms): 8 s (9×9×9 k-mesh, 3 steps) and 14 s (16×16×16 k-mesh, 2 steps) on 4 vCPUs (Intel Xeon).", "r²SCAN DFPT electron–phonon coupling with its ground state, Boltzmann resistivity and Eliashberg equations (4 atoms, 9×9×9 k-mesh, 3×3×3 q-mesh, 24×24×24 fine k- and q-mesh): 17 min on 16 vCPUs (Intel Xeon).", "Together these used 4.6 vCPU-hours."]}}